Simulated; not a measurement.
{"step": "CH3CH(CH2)CH3* → CH3C(CH2)CH3* + H*", "abbreviations": {"CH3CH(CH2)CH3": "isobutyl, C4H9"}, "face": "γ-TiAl(110)", "about": "Part of a network of reactions for the thermal atomic layer deposition of TiAl on itself. The slab was cut from the crystal at rev-vdW-DF2's lattice (a = 2.808, c = 4.064 Å), and is 8.4 Å thick, with its lowest 57% of atoms held and Al outermost. Its indices are those of the usual four-atom cell, whose a is √2 times that one. In rev-vdW-DF2 it had the lowest surface energy, by only 1 to 3%, of 8 endings of 5 low-index faces that aren't polar, each in its smallest cell, at chemical potentials midway between those of the film's equilibria with its two neighbouring solids. In rev-vdW-DF2's tests of this slab with Cl, CO and an adatom, a finer k-mesh than the energies' moved an energy of adsorption by up to 0.02 eV (1.3%), a wider cell (where the site was the same) by 0.02 eV (1.4%), and more held layers by 0.09 eV (6.0%), where the percentages are of those energies' mean size. The film is taken to be this form of the crystal, though it may grow in another, or be amorphous. The clean slab has no moment in rev-vdW-DF2, but r²SCAN+rVV10 has a magnetic state that is 5 meV an atom lower, which isn't used.", "method": "Plane-wave PAW DFT in our DFT code. rev-vdW-DF2 made the structures and vibrations, from starts that learned potentials proposed, and r²SCAN+rVV10, optB88-vdW and RPBE are single points on those structures. optB88-vdW is close kin to rev-vdW-DF2, so their agreement shows little, and RPBE has no dispersion, so it binds large fragments too weakly. A star marks what is adsorbed. Each fragment is alone in its cell on a clean face, where a film that grows is crowded and rough. Energies are electronic, with no zero-point energy unless they say so. The slab is Al48Ti36, with its lowest 48 atoms held, in a cell of 1.37 nm² by 27.5 Å, with a dipole correction. Its k-mesh is 2×2 shifted for structures and 3×3 for energies, which are extrapolated from a Gaussian smearing of 0.2 eV. Each energy had a search for lower electronic states. rev-vdW-DF2's also tested for a magnet, and the other methods have spin only where it found one. Wavenumbers are with the slab held still, so by the reduced mass the stretch of a bond to one of its atoms is too low, by up to about half where that atom is much the lighter. Reactants and products are each at their lowest found, and apart, from runs that aren't among those timed here. Atoms count as bonded within 1.22 times the sum of their covalent radii plus 0.1 Å, and hollows of different stacking aren't told apart.", "search": "The learned potential PET-MAD began 18 scans and 40 guesses with the bonds half made, and refined the lowest, which it also tried at 24 other places. Another learned potential climbed from 32 copies of the lowest tops. DFT tried 4 of the lowest paths, and a lower one may exist. Moves between sites and conformers are taken to be faster than the step. One calculator jumped between all these structures, which is the likely cause of any warning on its trajectory's energy.", "known_errors": ["Against 15 barriers of small molecules on Ru, Rh, Ir and NiAl, derived from measurements (three are those of functionals that match molecular beams, one of them RPBE), the mean absolute error was 0.41 eV (46% of the mean size) in rev-vdW-DF2, 0.50 (55%) in r²SCAN+rVV10, 0.35 (39%) in optB88-vdW and 0.16 (18%) in RPBE. On average rev-vdW-DF2 put the 7 from the gas 0.56 eV (77%) too low, the 5 splittings on the surface 0.29 eV (31%) too low and the 3 recombinations 0.28 eV (22%) too high. In rev-vdW-DF2, 29 differences between them of over 0.2 eV (0.87 on average) were 58% off, and 86% had the right sign. So rev-vdW-DF2 missed our pass mark (0.2 eV and 25%, with differences under 50% off and 85% right in sign). RPBE met it. Trends between faces are barely tested. No measured case had a halogen, a precursor or a large ligand, or was on Mo or a silicide.", "A random 162 steps were searched again on PET-MAD alone, about three times as hard and from another seed. In rev-vdW-DF2 its top was over 0.1 eV lower (about 14% of a typical barrier) in 24, and that much higher in 11. Only 10 of the lower ones were converged saddles that lead to the products, and those were at most 0.5 eV lower.", "As a test of the program alone, VASP made r²SCAN+rVV10 single points on the same structures for 1099 steps of smaller fragments without spin. Its barriers differed from our DFT code's by a mean 0.004 eV (0.6% of their mean size), and by at most 0.03."], "outcome": "The top is a saddle that was converged on DFT's forces, with a negative curvature along its mode. DFT relaxations from its two sides gave the structures before and after it. Those could stop at 0.05 eV/Å, so either may be a shelf and no true minimum.", "top_above_the_reactants_eV": {"rev-vdW-DF2": 0.88, "r²SCAN+rVV10": 0.9, "optB88-vdW": 0.94, "RPBE": 1.19, "range": "0.31 eV, 32% of their mean size (0.06 eV without RPBE)"}, "reaction_energy_eV": {"rev-vdW-DF2": -0.16, "r²SCAN+rVV10": -0.21, "optB88-vdW": -0.12, "RPBE": 0.01, "range": "0.22 eV, 176% of their mean size (0.09 eV without RPBE)", "signs": "too near zero to tell"}, "rates": {"about": "By transition-state theory, at kT/h over the highest in free energy of the top and the two sides, with no tunnelling, diffusion or count of equivalent paths. Where two fragments meet, a constant is per site, and is to be multiplied by both coverages. The adsorbate's atoms vibrate harmonically on a rigid slab, with imaginary modes and those under 50 cm⁻¹ raised to that, which understates the entropy of what is loosely bound.", "°C": [200, 300, 400], "forward": {"rev-vdW-DF2_zero_point_change_to_the_top_eV": -0.17, "rev-vdW-DF2_prefactor_over_the_top_at_300_°C_per_s": "2.4e+12", "log10_rate_constant_per_s": {"rev-vdW-DF2": [4.7, 6.1, 7.1], "r²SCAN+rVV10": [4.6, 6.0, 7.0], "optB88-vdW": [4.1, 5.6, 6.7], "RPBE": [1.5, 3.4, 4.8], "range": [3.2, 2.7, 2.3], "range_without_RPBE": [0.6, 0.5, 0.4]}}, "backward": {"rev-vdW-DF2_zero_point_change_to_the_top_eV": -0.05, "rev-vdW-DF2_prefactor_over_the_top_at_300_°C_per_s": "5.7e+11", "log10_rate_constant_per_s": {"rev-vdW-DF2": [1.2, 3.1, 4.4], "r²SCAN+rVV10": [0.5, 2.5, 3.9], "optB88-vdW": [1.0, 2.9, 4.2], "RPBE": [-0.3, 1.8, 3.3], "range": [1.5, 1.3, 1.1], "range_without_RPBE": [0.7, 0.6, 0.5]}}}, "in_rev-vdW-DF2": {"apart": {"CH3CH(CH2)CH3*": "C to 1 Al", "CH3C(CH2)CH3*": "no bond to the slab", "H*": "H to 1 Al and 2 Ti"}, "along_the_path": {"before": {"eV_against_the_top_on_the_structures_mesh": -0.87, "parting_C4–H5_Å": 1.11, "bonded": "C to 1 Al"}, "top": {"eV_against_the_top_on_the_structures_mesh": 0.0, "parting_C4–H5_Å": 1.6, "bonded": "C to 1 Al (×2); H to 1 Al"}, "after": {"eV_against_the_top_on_the_structures_mesh": -1.11, "parting_C4–H5_Å": 3.07, "bonded": "C to 1 Al; H to 1 Al and 2 Ti"}}, "at_the_top": {"bonds_to_the_slab_Å": {"C1–Al(s)": [2.09], "C4–Al(s)": [2.52], "H5–Al(s)": [1.91]}, "own_bonds_Å": {"C1–C4": 1.44, "C4–C6": 1.5, "C4–C10": 1.51}, "bader_charge_e": -0.89, "bader_charges_e": {"C1": -0.5, "C4": -0.03, "C6": 0.02, "C10": 0.03}, "work_function_eV": {"clean": 4.29, "with_it": 3.88}, "largest_move_of_a_slab_atom_Å": 0.41, "wavenumbers_cm-1": "955i 39 75 89 167 175 237 252 372 378 395 523 659 699 811 854 911 947 992 1000 1079 1188 1256 1295 1340 1351 1403 1409 1411 1426 1440 2900 2904 2951 2959 2992 2997 3002 3080", "structure_Å": "C1 0.00 0.00 2.41; H2 0.16 1.03 2.74; H3 0.79 -0.69 2.73; C4 -1.35 -0.50 2.43; H5 -1.76 -0.69 0.90; C6 -2.45 0.47 2.81; H7 -2.41 0.63 3.90; H8 -2.32 1.44 2.31; H9 -3.45 0.07 2.56; C10 -1.57 -1.92 2.89; H11 -2.54 -2.32 2.58; H12 -1.52 -1.93 4.00; H13 -0.78 -2.59 2.53; Al(s) -0.07 -0.01 0.33"}}, "run_times": ["a search for a fragment's poses with the learned potential PET-MAD (97 atoms): 536 s on 16 vCPUs (Intel Xeon).", "a search for a step's saddles with the learned potential PET-MAD (97 atoms): 1,638 s on 16 vCPUs (Intel Xeon).", "rev-vdW-DF2 search for a saddle and its ends in our DFT code, with the learned potential PET-MAD choosing the steps, 2 runs (97 atoms): 357 to 1,031 s each on 16 vCPUs (AMD EPYC).", "rev-vdW-DF2 relaxation of a slab in our DFT code (84 atoms): 24 s on 16 vCPUs (AMD EPYC).", "rev-vdW-DF2 single point on a slab in our DFT code, with a search for lower electronic states, 3 runs (84 to 97 atoms): 22 to 315 s each on 16 vCPUs (AMD EPYC).", "r²SCAN+rVV10 single point on a slab in our DFT code, with a search for lower electronic states, 2 runs (84 to 97 atoms): 122 to 152 s each on 16 vCPUs (AMD EPYC).", "optB88-vdW single point on a slab in our DFT code, with a search for lower electronic states, 2 runs (84 to 97 atoms): 37 to 165 s each on 16 vCPUs (AMD EPYC, Intel Xeon).", "RPBE single point on a slab in our DFT code, with a search for lower electronic states, 2 runs (84 to 97 atoms): 27 to 94 s each on 16 vCPUs (AMD EPYC, Intel Xeon).", "searches for saddles and their ends with a learned potential, and not DFT (97 atoms): 22 s on one shared H100.", "rev-vdW-DF2 force constants of an adsorbate by finite differences in our DFT code, 3 runs (97 atoms): 349 to 2,375 s each on 16 vCPUs (AMD EPYC, Intel Xeon)."]}